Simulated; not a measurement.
{"formula": "Ba3RuO6", "space_group": "C2/m", "property": "magnetic ground state among collinear orders", "method": {"name": "r²SCAN", "program": "dft", "known_error": "On oxides and halides that come out as metals without a U in our tests, it told rightly whether a magnet has a net moment or is an antiferromagnet in 25 of 44, and gave moments to 32 of 38 that have no magnetic order."}, "notes": ["The moments are spins alone, and a site's is that within a sphere whose radius is about 0.4 of its atom's shortest bond. That holds only a third to three quarters of a 4d or 5d ion's spin.", "A label such as O1 counts that element's sites, in the structure's order.", "Without a U, r²SCAN can turn an insulating oxide or halide with moments into a metal.", "r²SCAN can give a metal moments that are too large, or that the real one lacks, and can choose the wrong order."], "caution": "Some of these results are doubtful; see the notes after them.", "structure": {"cell": {"a": 10.41, "b": 6.051, "c": 6.327, "beta": 123.18}, "sites": [["Ba", "2a", 0, 0, 0], ["Ba", "4i", 0.2393, 0, 0.7227], ["Ru", "2d", 0, 0.5, 0.5], ["O", "4i", 0.2955, 0, 0.2083], ["O", "8j", 0.0558, 0.2745, 0.3479]], "relaxed_in": "r²SCAN", "starting_structure": "a calculated one from the Alexandria database"}, "values": {"magnetic_order": "antiferromagnetic", "kind_of_order_is_decided_in_this_method": false, "net_moment_μB_per_formula_unit": 0.0, "site_moments_μB": {"Ru": [1.07, -1.07], "O1": [0.05, -0.05], "O2": [0.07, -0.07]}, "list_of_orders": [{"order": "the ground state's order (spins opposed in none of the Ru–Ru pairs at 6.02 Å and all at 6.33 Å)", "energy_meV_per_magnetic_atom": -0.7}, {"order": "parallel spins", "energy_meV_per_magnetic_atom": 0}, {"order": "spins opposed in none of the Ru–Ru pairs at 6.02 Å and half at 6.33 Å", "energy_meV_per_magnetic_atom": 1.8}, {"order": "spins opposed in half of the Ru–Ru pairs at 6.02 Å and all at 6.33 Å", "energy_meV_per_magnetic_atom": 3.1}, {"order": "spins opposed in all of the Ru–Ru pairs at 6.02 Å and all at 6.33 Å", "energy_meV_per_magnetic_atom": 3.2}]}, "ground_state": {"method": "r²SCAN", "program": "dft", "energy_above_hull_meV_per_atom": 58}, "notes_on_the_results": {"notes": ["By their coarse meshes of k-points, the list's energies can be several meV off.", "The magnetic order is undecided, since the lowest states are too close to rank with confidence. One of them has a net moment of 2.0 μB per formula unit, and the values are for another. Spins are parallel out to 6.05 Å, and opposed in all of the Ru–Ru pairs at 6.33 Å and in all at 6.34 Å. The spins form alternating (001) layers, 5.3 Å apart.", "This is the lowest state found from ten collinear starts. The list's distances and energies, per Ru, are from rougher runs with fewer k-points, on the structure relaxed from parallel spins. With the full k-points, and relaxed only where that promised a gain, this state lies 0.3 meV per Ru below parallel spins. The list leaves out further states, from +3.6 up.", "The ground state leaves out spin–orbit coupling, which is strong on Ru, and can change or remove the moments, and with them the order and any gap."]}}